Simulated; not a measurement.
{"formula": "Y2Cu3AuGe4", "space_group": "P-4m2", "property": "orbital make-up of the electronic states", "method": {"name": "r²SCAN, with Löwdin's projections of the states", "program": "our DFT code", "known_error": "In our tests on 61 crystals, our DFT code and VASP agreed within 0.05 eV on a centre and 1 point on a share nine times in ten, but another choice of orbitals often changes a share by 10 to 60% of itself, and typically moves a centre by 0.1 eV, or by 0.3 for an early metal's d and 0.7 for a metal's p."}, "notes": ["Our DFT code projects the states on free atoms' orbitals, made orthogonal by Löwdin's method, and our own script averages over energy, so counts and shares are approximate.", "A shell's centre is the mean energy of the middle 80% of its filled states, over all its element's atoms, and its marks are the means around their 10% and 90% points. Its count includes its share of the bonds, so a formally empty shell has one too.", "Energies are from the Fermi level, and states are counted down to −12 eV, or −17 for Y 4d, Ge 4s and Ge 4p. A shell may have gaps between its marks, so its centre is a mean and needn't be a level. Weight in a distant band can pull a mark far out, and the centre too.", "Densities of states are of both spins, and are converged to about 5%, except beside narrow peaks and in dips. Those at the Fermi level are averaged over about 0.1 eV, so beside a steep edge they take in its tail.", "The rest of the states lies in shells that aren't named, such as most elements' outer s, or in no orbital, as between the atoms. Most metals' empty p shells aren't projected on, so their neighbours' counts and shares take in part of that weight.", "The d shell of Y is wide enough to take in part of the neighbours' states, so its weight in the filled states and at the Fermi level can be too high.", "These states are calculated without spin–orbit coupling, which would split Au 5d."], "structure": {"cell": {"a": 4.137, "c": 10.229}, "sites": [["Y", "2g", 0, 0.5, 0.2523], ["Cu", "1a", 0, 0, 0], ["Cu", "2g", 0, 0.5, 0.6287], ["Au", "1b", 0.5, 0.5, 0], ["Ge", "1c", 0.5, 0.5, 0.5], ["Ge", "1d", 0, 0, 0.5], ["Ge", "2g", 0, 0.5, 0.8562]], "relaxed_in": "r²SCAN", "starting_structure": "a calculated one from the Alexandria database"}, "values": {"filled_shells": {"Y 4d": {"electrons_per_atom": 2.2, "centre_eV": -2.79, "lower_mark_eV": -8.3, "upper_mark_eV": -0.4}, "Cu 3d": {"electrons_per_atom": 9.7, "centre_eV": -3.69, "lower_mark_eV": -4.8, "upper_mark_eV": -2.4}, "Au 5d": {"electrons_per_atom": 9.6, "centre_eV": -5.6, "lower_mark_eV": -6.7, "upper_mark_eV": -3.3}, "Ge 4s": {"electrons_per_atom": 1.5, "centre_eV": -9.06, "lower_mark_eV": -11.3, "upper_mark_eV": -2.9}, "Ge 4p": {"electrons_per_atom": 3.2, "centre_eV": -3.61, "lower_mark_eV": -7.0, "upper_mark_eV": -0.8}}, "states_at_the_fermi_level_per_eV_per_atom": 0.36, "mean_states_per_eV_per_atom_in_ranges_from_the_fermi_level": {"−1.5 to 0 eV": 0.41, "−0.3 to 0 eV": 0.34, "0 to 0.3 eV": 0.34, "0 to 1.5 eV": 0.23}, "shares_at_the_fermi_level_percent": {"Ge 4p": 43, "Y 4d": 30, "Cu 3d": 12, "Ge 4s": 5, "Au 5d": 4, "the rest": 7}, "states_at_the_fermi_level_per_eV_per_atom_of_its_element": {"Y 4d": 0.54, "Cu 3d": 0.14, "Au 5d": 0.14, "Ge 4s": 0.042, "Ge 4p": 0.39}}, "ground_state": {"method": "r²SCAN", "program": "our DFT code", "energy_above_hull_meV_per_atom": 60, "magnetic_order": "none"}, "notes_on_the_results": {"notes": ["Within 1.5 eV of the Fermi level the density of states, per eV and atom and averaged over about 0.1 eV, is highest (0.50) at the lower end of that range. Within 1.5 eV of the Fermi level it is lowest (0.11) at +0.65 eV."]}, "run_times": {"this_property": ["Our DFT code, r²SCAN single point with density of states (10 atoms, 324 k-points, 1,792-point k-mesh for the density of states): 37 s on 16 vCPUs (AMD EPYC)."]}}